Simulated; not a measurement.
{"formula": "HfS2", "space_group": "P-3m1", "property": "point defect", "of": {"defect": "interstitial Li"}, "method": {"name": "r²SCAN+rVV10 supercell at one k-point, searched from several starting structures in PBEsol, corrected for its size, and set against HSE06's band edges, with the energies of the states that are stable or nearly so from a larger supercell of 108 atoms", "program": "VASP 6.6.1, with our DFT code for the band edges and the permittivity, and pydefect 0.10.1 for the correction", "known_error": "This sort of defect wasn't checked systematically, but donors' levels deeper than 0.1 eV were 0.4 eV from measured ones on average, and anion vacancies' 0.6 eV; formation energies were 0.5 eV off for Schottky and Frenkel pairs, nearly all in halides, and a like calculation of neutral oxygen vacancies was 0.8 eV off; those tests had no larger supercell."}, "notes": ["Charges from +1 to −1 were calculated, in a supercell of 54 atoms whose images lie 10.9 Å apart. There, at one mean-value k-point, away from Γ, VASP relaxed seven defect structures with PBEsol, and then, with r²SCAN+rVV10, the best at each charge that the defect held. A relaxation stops, often at its first step in the second functional, once it is predicted to gain under 4 meV more in the first or 8 meV in the second, and that gain is counted. One that runs out of steps may have up to 50 meV left. The size correction (after Kumagai and Oba) uses a static permittivity of 5 to 36 by axis.", "Only the nearest neighbours are listed, so longer bonds may be left out.", "The remaining notes are on the crystal's structure and ground state.", "The gap in r²SCAN+rVV10 is typically 20 to 30% too narrow, by our tests."], "caution": "The crystal's structure or ground state is in some doubt; see the notes after the results.", "values": {"host_band_gap_eV": 1.86, "stable_charges": [1, 0], "transition_levels": [{"charges": "+1/0", "above_valence_band_eV": 1.83, "below_conduction_band_eV": 0.02, "kind": "shallow donor"}], "formation_energy_with_fermi_level_at_valence_band_top_eV": {"+1": -1.67, "0": 0.16}, "formation_energy_with_fermi_level_in_mid_gap_eV": -0.74, "growth_for_these_energies": {"favours_the_defect": "most", "chemical_potentials_from_elements_at_0_K_eV": {"Li": -1.65}, "in_equilibrium_with": ["solid LiHf₄S₈ from Alexandria"]}}, "structure": {"cell": {"a": 3.63, "c": 5.88}, "sites": [["Hf", "1a", 0, 0, 0], ["S", "2d", "1/3", "2/3", 0.2445]], "relaxed_in": "r²SCAN+rVV10", "starting_structure": "a calculated one from the Materials Project"}, "ground_state": {"method": "r²SCAN+rVV10", "program": "our DFT code", "energy_above_hull_meV_per_atom": 0, "magnetic_order": "none"}, "notes_on_the_results": {"notes": ["Aligned by the mean electrostatic potential, HSE06's valence-band top lies 0.30 eV below r²SCAN+rVV10's, and its conduction-band bottom 0.20 eV above r²SCAN+rVV10's, whose gap is 1.35 eV with the supercell's settings. These values leave out spin–orbit coupling, which hardly changes the ground state's gap. Unless it is said below, a deep level stays put while those edges move, so its depth changes by that edge's shift.", "With r²SCAN+rVV10, VASP also relaxed the states that are stable or nearly so in a larger supercell, of 108 atoms whose images lie 13.9 Å apart, and corrected them likewise. That changed their energies by +0.08 eV at +1. The results include those changes, while the structures and any other state's energy are the first cell's. Counting from the valence-band top, the first cell alone gave (+1/0) shallow, about 0.024 eV from the conduction-band bottom by a hydrogen-like model.", "The level (+1/0) is shallow: no deeper state of its electron was found by a search that began in PBEsol, and a hydrogen-like model with a calculated band mass of 0.63 free-electron masses binds it by roughly 0.024 eV.", "At a charge of +1, it has 6 S at 2.56 to 2.60 Å.", "From its element at 0 K, whatever else that would form, it costs 1.65 eV less.", "With the Fermi level less than 1.67 eV above the valence-band top its energy is below zero, so it would form until it had pushed the Fermi level back.", "The remaining notes are on the crystal's structure and ground state.", "Only estimates put some other structures of this formula higher, so one may still be lower. They rest on stored DFT results in our DFT code's r²SCAN, shifted by a fit to the scale of our DFT code's r²SCAN+rVV10. Only the shift depends on structures that a learned potential relaxed."]}, "run_times": {"this_property": ["Our DFT code, r²SCAN single point, 2 runs (3 atoms): 3 s (196 k-points) and 5 s (700 k-points) on 4 vCPUs (AMD EPYC).", "Our DFT code, r²SCAN single point with band energies, 3 runs (3 atoms): from 4 s (320 k-points, bands at 4 k-points) to 6 s (196 k-points, bands at 119 k-points) on 4 vCPUs (AMD EPYC), summing to 15 s.", "Our DFT code, HSE06 single point with band energies (3 atoms, 288 k-points, bands at 4 k-points): 27 s on 16 vCPUs (AMD EPYC).", "Our DFT code, r²SCAN DFPT Γ-point phonons, permittivity and Born charges with their ground state (3 atoms, 288 k-points, 288-point k-mesh for the density and further k-points of its own for the field's response): 22 s on 4 vCPUs (AMD EPYC).", "pydefect, finite-size charge corrections, 8 runs: 2 to 3 s each on 4 vCPUs (AMD EPYC), summing to 22 s.", "Its runs, timed or not, include those on the perfect crystal, and any on an element, but not those behind its hull of competing phases."]}}